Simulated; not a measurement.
{"property": "how strain changes a hop's barrier", "host": "α-quartz", "formula": "SiO2", "defect": "an interstitial Be", "symbol": "Be_i", "method": "Plane-wave PAW DFT, in a supercell of 144 sites with one k-point away from Γ, Gaussian smearing of 0.01 eV and no symmetry, at 0 K and without vibrations, dispersion or spin–orbit coupling. The starts are the lowest form and the highest saddle of the lowest path for long-range travel that a search with elastic bands had found in r²SCAN, without strain and with an older build. r²SCAN relaxed the atoms to 0.005 eV/Å without strain, and to 0.01 at each strain of the series. The saddle, to twice those forces, came from a minimum-mode search that tested its curvature and order once but not its ends, and was mostly followed by relaxations across that mode and our own Newton steps along it. HSE06 and PBEsol each moved the atoms again, without strain. Each method has its own lattice and elastic constants, and its cutoff's middle is 570 eV in r²SCAN, 510 eV in HSE06 and 510 eV in PBEsol. Each relaxed cell was searched for lower electronic states. A strained one starts from the unstrained structure and magnetic order, so another form may come lower under strain. Dipoles come from the stress less the perfect supercell's, averaged over the defect's own symmetry. Charged formation energies have Kumagai and Oba's correction, with r²SCAN's static permittivity and its slope in the strain. Their dipoles take the band edge's own slope, in place of the program's estimated offset. A barrier is a plain difference of energies.", "known_error": "This kind missed its check against measurements. The main methods missed five measured migration volumes, all small, by 93% of their mean size on average. Only one was in a host with a gap, germanium, where r²SCAN has the right sign but over twice the size. No saddle's anisotropy was checked. A migration volume can depend on the supercell's size, mostly in oxides and Ge. In r²SCAN a larger supercell changed 13 of 77 migration volumes by over 10% and 0.5 Å³, with a median of 19% among those. Ten of them were among the 32 in oxides, and two among the five in Ge.", "definitions": "Strain and stress are positive in tension. The conventional cell's a lies along x and its b in the plane of x and y, and tensors are listed as xx, yy, zz, yz, xz and xy. The elastic dipole is minus the formation energy's slope in the strain, with the atoms' chemical potentials fixed. The relaxation volume is that energy's slope in the pressure, where 1 Å³ is 6.24 meV/GPa. It's the crystal's change of volume at a fixed number of sites. An atom's listed neighbours are only its nearest, and may leave out bonds that are over about a tenth longer. A charged defect's values depend on where its electrons go, and have the Fermi level tied to the valence band's top unless they name the conduction band. Where a strain splits either edge, dipoles and slopes take its mean. The barrier is the saddle's energy over the lowest form's, which needn't lie beside it, and leaves out the defect's formation. The migration dipole is the saddle's less the mean over the lowest form's orientations, and a positive migration volume means that pressure raises the barrier. Under biaxial strain the crystal is a film on the named plane with a free face, and under uniaxial stress a bar along the named direction with free sides, both by linear elasticity. Slopes are for the printed orientation under each equivalent plane or direction. The series takes at each sign the one that lowers the energy most, as if the defect could turn, and does so for the form and the saddle separately, so it gives the easiest copy of this hop, which needn't be enough for long-range travel. The barrier's slopes hold only while a strain splits the lowest form's orientations by less than kT.", "notes": ["In this host relaxation volumes, and the slopes that follow from them, can depend on the supercell's size. In r²SCAN a larger supercell changed 5 of 14 tested states' relaxation volumes in this host by 12 to 26%.", "This charge needn't be the stable one at a given Fermi level.", "Without strain, one such path runs only along one line, or any equivalent one, and the search found none as low that spreads further."], "host_crystal": {"space_group": "P3_221", "a_b_c_Å": {"r²SCAN": [4.919, 4.919, 5.416], "HSE06": [4.982, 4.982, 5.467], "PBEsol": [4.949, 4.949, 5.441]}, "volume_per_atom_Å3": {"r²SCAN": 12.61, "HSE06": 13.06, "PBEsol": 12.82}, "bulk_modulus_GPa": {"r²SCAN": 38, "HSE06": 32, "PBEsol": 31}, "elastic_constants_in_r²SCAN_GPa": {"C11": 86, "C12": 9, "C13": 12, "C14": 18, "C24": -18, "C33": 106, "C44": 59, "C56": 18, "C66": 39}, "band_gap_eV": {"r²SCAN": 6.61, "HSE06": 7.7, "PBEsol": 5.73}, "gap_under_pressure_meV_per_GPa": {"r²SCAN": 93.1, "HSE06": 105.0, "PBEsol": 78.1}}, "lowest_form": {"charge": 2, "net_spin_μB": 0, "structure_in_r²SCAN": {"point_group_within_0.1_Å": "2", "in_words": "One Be lies between the sites, with 4 O at 1.67 to 1.68 Å. The host's other largest moves are O by 0.44 Å, O by 0.44 Å, O by 0.31 Å and O by 0.30 Å.", "nearest_atoms_Å": ["Be 0.00 0.00 0.00", "O -1.20 0.64 -0.96", "O -1.21 -0.64 0.97", "O 1.21 0.96 0.65", "O 1.20 -0.97 -0.67"]}, "Bader_charges_and_volumes_in_r²SCAN": "Be +1.77 e and 1.5 Å³; the perfect host's O -1.68 e and 17.6 Å³; the perfect host's Si +3.37 e and 2.7 Å³", "elastic_dipole_eV": {"r²SCAN": [-1.2, 0.0, -0.1, 0.4, 0.0, 0.0], "HSE06": [-0.5, -1.0, -0.8, 0.7, 0.0, -0.2], "PBEsol": [-1.2, -0.3, -0.3, 0.5, 0.0, 0.0]}, "relaxation_volume_Å3": {"r²SCAN": -2.0, "HSE06": -3.8, "PBEsol": -3.1}, "relaxation_volume_with_the_Fermi_level_at_the_conduction_band_Å3": {"r²SCAN": 27.8, "HSE06": 29.8, "PBEsol": 21.9}}, "saddle": {"charge": 2, "net_spin_μB": 0, "structure_in_r²SCAN": {"point_group_within_0.1_Å": "1", "in_words": "One Be lies between the sites, with 3 O at 1.59 to 1.64 Å. The host's other largest moves are O by 0.45 Å and O by 0.36 Å.", "nearest_atoms_Å": ["Be 0.00 0.00 0.00", "O 1.06 -1.11 0.40", "O -1.55 0.32 0.30", "O 0.11 1.29 -1.01"]}, "Bader_charges_and_volumes_in_r²SCAN": "Be +1.78 e and 1.6 Å³", "elastic_dipole_eV": {"r²SCAN": [-0.8, -1.1, -1.1, 1.1, -0.8, 0.6], "HSE06": [-1.7, -1.8, -2.4, 1.5, -1.3, 0.1], "PBEsol": [-1.1, -1.5, -1.5, 0.9, -1.0, 0.5]}, "relaxation_volume_Å3": {"r²SCAN": -4.2, "HSE06": -9.7, "PBEsol": -7.0}, "relaxation_volume_with_the_Fermi_level_at_the_conduction_band_Å3": {"r²SCAN": 25.6, "HSE06": 23.9, "PBEsol": 18.0}}, "hop": {"largest_moves_between_its_ends": "Be by (0.3, 0.6, 0.9) Å", "barrier_eV": {"r²SCAN": 0.5, "HSE06": 0.55, "PBEsol": 0.51}, "migration_dipole_eV": {"r²SCAN": [-0.2, -0.5, -1.0, 1.1, -0.8, 0.6], "HSE06": [-0.9, -1.0, -1.7, 1.5, -1.3, 0.1], "PBEsol": [-0.4, -0.8, -1.2, 0.9, -1.0, 0.5]}, "migration_volume_Å3": {"r²SCAN": -2.2, "HSE06": -5.9, "PBEsol": -3.8}, "slopes_of_the_barrier": {"meV_per_%_of_biaxial_strain": {"(0 0 1)": {"r²SCAN": 5, "HSE06": 17, "PBEsol": 9}}, "meV_per_%_of_strain_under_uniaxial_stress": {"[1 0 0]": {"r²SCAN": 5, "HSE06": 13, "PBEsol": 5}, "[1 1 0]": {"r²SCAN": -8, "HSE06": 0, "PBEsol": -5}, "[0 1 0]": {"r²SCAN": 9, "HSE06": 11, "PBEsol": 12}}}, "classical_rates_with_an_assumed_prefactor_of_1e13_per_s": {"at_400_°C": {"log10_of_hops_per_s": {"r²SCAN": 9.2, "HSE06": 8.9, "PBEsol": 9.2}, "factor_at_1_GPa_of_pressure": {"r²SCAN": 1.3, "HSE06": 1.9, "PBEsol": 1.5}, "range_of_the_methods_in_decades": 0.4}}}, "agreement_of_the_methods": "Each of the defect's volumes and slopes has 3 methods. Of the 8 that aren't close to zero, they agree on every sign, and their range is a median 53% of the largest size.", "series_in_r²SCAN": {"hydrostatic_pressure": {"volume_change_%": [-1.5, 0.0, 1.5], "pressure_GPa": [0.59, 0.0, -0.55], "lowest_form": {"mean_distance_from_Be_to_its_4_nearest_O_Å": [1.675, 1.676, 1.676]}, "saddle": {"mean_distance_from_Be_to_its_3_nearest_O_Å": [1.614, 1.614, 1.615]}, "barrier_eV": [0.494, 0.501, 0.511]}, "biaxial_strain_on_(0 0 1)": {"strain_%": [-2.0, -1.0, 0.0, 1.0, 2.0], "stress_GPa": [-2.01, -0.96, 0.0, 0.89, 1.7], "volume_change_per_unit_strain": 1.77, "lowest_form": {"mean_distance_from_Be_to_its_4_nearest_O_Å": [1.674, 1.675, 1.676, 1.676, 1.677]}, "saddle": {"mean_distance_from_Be_to_its_3_nearest_O_Å": [1.612, 1.613, 1.614, 1.616, 1.617]}, "barrier_eV": [0.498, 0.498, 0.501, 0.508, 0.521]}, "uniaxial_stress_along_[1 0 0]_unless_another_is_named": {"strain_%": [-1.0, 0.0, 1.0], "stress_GPa": [-0.77, 0.0, 0.77], "volume_change_per_unit_strain": 0.74, "lowest_form": {"direction": ["[1 0 0]", null, "[1 1 0]"], "mean_distance_from_Be_to_its_4_nearest_O_Å": [1.674, 1.676, 1.675]}, "saddle": {"direction": ["[0 1 0]", null, "[1 1 0]"], "mean_distance_from_Be_to_its_3_nearest_O_Å": [1.615, 1.614, 1.613]}, "barrier_eV": [0.502, 0.501, 0.497]}}, "run_times": ["r²SCAN relaxation and search for lower states of the perfect supercell, in the DFT code (144 atoms): 97 s on 8 vCPUs (AMD EPYC).", "r²SCAN relaxation and search for lower states, in the DFT code (145 atoms): 132 s on 8 vCPUs (AMD EPYC).", "r²SCAN relaxations and searches for lower states under strain of the perfect supercell, in the DFT code, 5 runs (144 atoms): 147 to 279 s each on 8 vCPUs (AMD EPYC).", "r²SCAN relaxations and searches for lower states under strain, in the DFT code (145 atoms): 992 s on 8 vCPUs (AMD EPYC).", "r²SCAN saddle search and search for lower states, in the DFT code (145 atoms): 632 s on 8 vCPUs (AMD EPYC).", "r²SCAN saddle searches and searches for lower states under strain, in the DFT code (145 atoms): 1,170 s on 8 vCPUs (AMD EPYC).", "HSE06 relaxation and search for lower states of the perfect supercell, in the DFT code (144 atoms): 24 s on one H200.", "HSE06 relaxation and search for lower states, in the DFT code (145 atoms): 26 s on one H200.", "HSE06 saddle search and search for lower states, in the DFT code (145 atoms): 29 s on one H200.", "PBEsol relaxation and search for lower states of the perfect supercell, in the DFT code (144 atoms): 44 s on 8 vCPUs (AMD EPYC).", "PBEsol relaxation and search for lower states, in the DFT code (145 atoms): 73 s on 8 vCPUs (AMD EPYC).", "PBEsol saddle search and search for lower states, in the DFT code (145 atoms): 88 s on 8 vCPUs (AMD EPYC)."]}